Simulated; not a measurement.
{"material": "amorphous Zr₀.₆Al₀.₄O₁.₁N₀.₄₇ on 4H-SiC", "family": "amorphous insulators on GaN and silicon carbide", "design": {"channel": "4H-SiC", "host": "Zr", "guest": "Al", "share": 0.4, "nitrogen": 0.3}, "what": "one cell of amorphous Zr₀.₆Al₀.₄O₁.₁N₀.₄₇", "formula": "Al17Zr26N21O46", "method": "Quenched from the melt with the learned potential PET-MAD, which also gave the vibrations, and relaxed with its cell in r²SCAN (our DFT code). The gap with vibrations is from one snapshot, so its difference from the gap at rest is noisy. A gap is at Γ. It passes over one filled level for every 20 anions, and up to as many empty ones that are spread over fewer than ten atoms. The optical permittivity is from r²SCAN in VASP.", "check_against_measurements": {"summary": "Barriers for holes were compared with 18 photoemission values from three groups, mostly of simple oxides on GaN. A change of insulator within one group's values was 0.63 eV off, against 1.03 eV for predicting no change, but among the metal oxides alone it was hardly better than predicting no change. Barriers for electrons failed the same check (1.6 eV off, no better than no change), and oxynitrides, the interface's own dipole and the other properties are unchecked.", "properties": {"barrier for holes": {"bar": "missed, with an error in a change of 0.63 eV, where 0.5 was allowed and predicting no change gives 1.03", "least_change_taken_as_resolved": "0.65 eV"}}, "failed": {"barrier for electrons": "an error in a change of 1.63 eV, against a bar of 0.50 and 1.60 for predicting no change"}}, "known_limit": "Against 12 measured cases on GaN and SiC, ten of this method's conduction edges were within about 0.8 eV, as often high as low. MgO's was about 3 eV too low, and that of an oxide of Al and Ti 1.5 eV too high. So a change in the barrier for electrons between insulators was no better than predicting none.", "caveats": ["By our own rule, a cell is partly crystallised if its cations' strongest Bragg peak is over half a perfect crystal's. Glassy ones have 0.15 to 0.4 of it, and some lie between.", "The hybrid's gaps of these glasses can miss those of real films by about 2 eV either way. Silica's is 9.9 eV against a measured 8.9 (Afanas'ev and Stesmans, 2000), and MgO's barriers on GaN are 2.3 eV for holes and 0.1 for electrons, against a measured 1.2 and 2.8 (Supardan and colleagues, 2019)."], "quench_ps": 14.1, "partly_crystallised": false, "density_g_cm3": 4.375, "optical_permittivity_zz": 4.442, "gap_ev": {"r2scan": 2.926, "hse06": 3.756, "dielectric_dependent_pbe0": 4.306, "dielectric_dependent_pbe0_with_vibrations": 4.283}, "cations": {"Al": {"anions_around": 4.235, "median_bond_angstrom": 1.812}, "Zr": {"anions_around": 5.962, "median_bond_angstrom": 2.147}}, "largest_force_left_ev_angstrom": 0.03, "structure_from_learned_potential": {"lattice_angstrom": [[11.342, 0.0, 0.0], [0.0, 11.342, 0.0], [0.0, 0.0, 11.342]], "sites_fractional": [["Zr", 0.7301, 0.4092, 0.7441], ["O", 0.0163, 0.9276, 0.0257], ["O", 0.6665, 0.4268, 0.1123], ["Zr", 0.8719, 0.9232, 0.3006], ["Al", 0.2651, 0.0179, 0.6848], ["Zr", 0.3281, 0.7588, 0.3584], ["O", 0.9949, 0.6491, 0.9952], ["Zr", 0.0944, 0.9745, 0.4873], ["Al", 0.6072, 0.8418, 0.4391], ["O", 0.596, 0.5261, 0.7989], ["Al", 0.5681, 0.7041, 0.2191], ["O", 0.1152, 0.5471, 0.5755], ["Zr", 0.842, 0.7102, 0.0969], ["Al", 0.1809, 0.3011, 0.102], ["Al", 0.3954, 0.0203, 0.4465], ["Al", 0.935, 0.5511, 0.5583], ["O", 0.7069, 0.9935, 0.9623], ["Zr", 0.8627, 0.0477, 0.0362], ["Al", 0.4016, 0.8761, 0.8501], ["O", 0.1828, 0.3924, 0.249], ["O", 0.342, 0.6472, 0.6273], ["O", 0.954, 0.4103, 0.4795], ["N", 0.4196, 0.6459, 0.2199], ["Zr", 0.9483, 0.2305, 0.5509], ["O", 0.966, 0.7686, 0.2275], ["O", 0.2847, 0.4279, 0.0701], ["Al", 0.2387, 0.1776, 0.8553], ["N", 0.8811, 0.5437, 0.1734], ["O", 0.2729, 0.2019, 0.0015], ["N", 0.032, 0.3695, 0.0517], ["O", 0.854, 0.343, 0.2768], ["O", 0.3874, 0.9393, 0.7157], ["N", 0.6415, 0.1701, 0.273], ["Zr", 0.626, 0.9845, 0.1749], ["Zr", 0.0631, 0.5364, 0.1486], ["Zr", 0.6493, 0.5453, 0.9743], ["O", 0.9427, 0.1079, 0.8866], ["O", 0.5236, 0.8427, 0.1579], ["N", 0.6899, 0.9565, 0.3648], ["O", 0.2823, 0.8682, 0.2038], ["Al", 0.409, 0.5337, 0.5344], ["O", 0.886, 0.309, 0.7079], ["O", 0.0822, 0.7449, 0.7996], ["N", 0.3143, 0.7374, 0.8814], ["Zr", 0.7055, 0.8492, 0.859], ["Zr", 0.5865, 0.2596, 0.0916], ["O", 0.1809, 0.0399, 0.8204], ["O", 0.1495, 0.3183, 0.5601], ["Zr", 0.0098, 0.9777, 0.7857], ["N", 0.8046, 0.4285, 0.9088], ["Al", 0.0533, 0.113, 0.2679], ["N", 0.785, 0.8892, 0.1436], ["O", 0.1402, 0.9046, 0.6535], ["Al", 0.3878, 0.4468, 0.9559], ["N", 0.8983, 0.0954, 0.2218], ["O", 0.0737, 0.9582, 0.2938], ["Zr", 0.1486, 0.4351, 0.427], ["N", 0.1951, 0.675, 0.096], ["O", 0.6133, 0.2814, 0.7035], ["N", 0.501, 0.1005, 0.0898], ["O", 0.2653, 0.0473, 0.5284], ["N", 0.3035, 0.501, 0.8312], ["N", 0.5067, 0.1448, 0.4848], ["Al", 0.6806, 0.6291, 0.4848], ["N", 0.8006, 0.1783, 0.4688], ["N", 0.0511, 0.5056, 0.8016], ["O", 0.9641, 0.7015, 0.6027], ["O", 0.6279, 0.7063, 0.3587], ["O", 0.1662, 0.1625, 0.18], ["Zr", 0.3574, 0.4768, 0.2383], ["Zr", 0.1042, 0.8381, 0.1483], ["Zr", 0.9192, 0.6577, 0.8083], ["Zr", 0.1655, 0.726, 0.6109], ["N", 0.8598, 0.8578, 0.7514], ["O", 0.4665, 0.586, 0.9864], ["Al", 0.855, 0.8174, 0.5933], ["Zr", 0.3652, 0.7515, 0.0686], ["O", 0.1401, 0.2862, 0.8089], ["Al", 0.8899, 0.4855, 0.3351], ["O", 0.504, 0.3483, 0.9627], ["Al", 0.6624, 0.1033, 0.4354], ["O", 0.5615, 0.551, 0.5373], ["N", 0.7738, 0.6912, 0.9207], ["O", 0.7067, 0.7737, 0.5519], ["Al", 0.4886, 0.198, 0.3233], ["Zr", 0.4632, 0.2466, 0.6351], ["O", 0.3403, 0.1713, 0.7361], ["Zr", 0.1715, 0.6296, 0.9061], ["O", 0.0022, 0.075, 0.6357], ["N", 0.4472, 0.8665, 0.4369], ["O", 0.0397, 0.5456, 0.3304], ["O", 0.3561, 0.9299, 0.9928], ["O", 0.3789, 0.3989, 0.6091], ["O", 0.8268, 0.547, 0.6762], ["O", 0.3805, 0.0848, 0.3001], ["Zr", 0.9797, 0.354, 0.8618], ["O", 0.8176, 0.5748, 0.4418], ["O", 0.7616, 0.2116, 0.0579], ["O", 0.6707, 0.6549, 0.1205], ["Zr", 0.4436, 0.6383, 0.7886], ["Zr", 0.335, 0.0604, 0.1164], ["Al", 0.8023, 0.2019, 0.305], ["N", 0.3097, 0.5329, 0.406], ["N", 0.5411, 0.7915, 0.8304], ["O", 0.0545, 0.1472, 0.4182], ["Zr", 0.8412, 0.3793, 0.0946], ["O", 0.922, 0.9, 0.4795], ["N", 0.1797, 0.7977, 0.452], ["O", 0.4592, 0.3301, 0.2462], ["Zr", 0.1942, 0.425, 0.7046]]}, "structure_after_r2scan": {"lattice_angstrom": [[11.258, 0.019, 0.113], [0.019, 11.273, -0.244], [0.113, -0.244, 11.553]], "sites_fractional": [["Zr", 0.7386, 0.3991, 0.7439], ["O", 0.0213, 0.9394, 0.037], ["O", 0.6663, 0.4314, 0.1086], ["Zr", 0.8725, 0.9285, 0.301], ["Al", 0.2549, 0.0044, 0.6847], ["Zr", 0.3282, 0.7589, 0.3584], ["O", 0.9984, 0.654, 0.9963], ["Zr", 0.0913, 0.9716, 0.4844], ["Al", 0.6072, 0.8472, 0.436], ["O", 0.6044, 0.5211, 0.799], ["Al", 0.5713, 0.7037, 0.219], ["O", 0.1105, 0.5588, 0.5805], ["Zr", 0.8457, 0.7142, 0.0929], ["Al", 0.1826, 0.302, 0.1001], ["Al", 0.3909, 0.0235, 0.4429], ["Al", 0.9338, 0.5602, 0.5573], ["O", 0.7112, 0.991, 0.9756], ["Zr", 0.8709, 0.0505, 0.0439], ["Al", 0.3833, 0.86, 0.8491], ["O", 0.1799, 0.4034, 0.2477], ["O", 0.3366, 0.628, 0.6423], ["O", 0.9541, 0.4181, 0.4746], ["N", 0.4228, 0.6427, 0.2179], ["Zr", 0.9487, 0.2413, 0.5387], ["O", 0.9702, 0.7698, 0.2236], ["O", 0.2961, 0.4184, 0.0737], ["Al", 0.244, 0.1725, 0.8512], ["N", 0.8809, 0.5499, 0.175], ["O", 0.2693, 0.1959, 0.9974], ["N", 0.0366, 0.3743, 0.05], ["O", 0.85, 0.3519, 0.2742], ["O", 0.3235, 0.8722, 0.7118], ["N", 0.6408, 0.1704, 0.2739], ["Zr", 0.6268, 0.9845, 0.1741], ["Zr", 0.0658, 0.5427, 0.1571], ["Zr", 0.6563, 0.5451, 0.9714], ["O", 0.9446, 0.1337, 0.898], ["O", 0.5247, 0.8411, 0.1596], ["N", 0.6899, 0.9582, 0.361], ["O", 0.2832, 0.8661, 0.2039], ["Al", 0.4081, 0.5287, 0.5355], ["O", 0.893, 0.3024, 0.7075], ["O", 0.0933, 0.7264, 0.7971], ["N", 0.3196, 0.7186, 0.8953], ["Zr", 0.7017, 0.8522, 0.8593], ["Zr", 0.5866, 0.2606, 0.0943], ["O", 0.1688, 0.0423, 0.8145], ["O", 0.1522, 0.3296, 0.551], ["Zr", 0.9902, 0.0093, 0.7695], ["N", 0.8089, 0.4228, 0.9095], ["Al", 0.0593, 0.1141, 0.2693], ["N", 0.7897, 0.892, 0.1472], ["O", 0.1095, 0.9097, 0.6506], ["Al", 0.3948, 0.4368, 0.956], ["N", 0.9033, 0.0991, 0.224], ["O", 0.0779, 0.9587, 0.2937], ["Zr", 0.1474, 0.4485, 0.4268], ["N", 0.1984, 0.6677, 0.0998], ["O", 0.6169, 0.2763, 0.6941], ["N", 0.4999, 0.0999, 0.0934], ["O", 0.2637, 0.0422, 0.5355], ["N", 0.3107, 0.4849, 0.8334], ["N", 0.505, 0.1456, 0.4808], ["Al", 0.675, 0.6368, 0.4841], ["N", 0.8, 0.1884, 0.4602], ["N", 0.0531, 0.4958, 0.8075], ["O", 0.9506, 0.7093, 0.6158], ["O", 0.6275, 0.7063, 0.3571], ["O", 0.1704, 0.1685, 0.1821], ["Zr", 0.3595, 0.4763, 0.2385], ["Zr", 0.1079, 0.8393, 0.1453], ["Zr", 0.9277, 0.6441, 0.8064], ["Zr", 0.1766, 0.738, 0.6249], ["N", 0.845, 0.8905, 0.747], ["O", 0.4733, 0.5776, 0.9852], ["Al", 0.8491, 0.8279, 0.5954], ["Zr", 0.3695, 0.746, 0.0715], ["O", 0.152, 0.2817, 0.796], ["Al", 0.8876, 0.4949, 0.3345], ["O", 0.5106, 0.3355, 0.9604], ["Al", 0.6629, 0.109, 0.4291], ["O", 0.5587, 0.5583, 0.5395], ["N", 0.7781, 0.6954, 0.9151], ["O", 0.7008, 0.7843, 0.5493], ["Al", 0.486, 0.1976, 0.3223], ["Zr", 0.4635, 0.2387, 0.6364], ["O", 0.3555, 0.1379, 0.7399], ["Zr", 0.174, 0.617, 0.9122], ["O", 0.9957, 0.0922, 0.6248], ["N", 0.4459, 0.8694, 0.4345], ["O", 0.0366, 0.5576, 0.3352], ["O", 0.346, 0.9266, 0.99], ["O", 0.3835, 0.3899, 0.6025], ["O", 0.8351, 0.5361, 0.6791], ["O", 0.3753, 0.0854, 0.3016], ["Zr", 0.9857, 0.3375, 0.8642], ["O", 0.8152, 0.5816, 0.4468], ["O", 0.7647, 0.2133, 0.071], ["O", 0.6738, 0.6602, 0.1146], ["Zr", 0.4488, 0.6246, 0.7902], ["Zr", 0.3329, 0.0602, 0.1152], ["Al", 0.8007, 0.2099, 0.3001], ["N", 0.3126, 0.5395, 0.4082], ["N", 0.534, 0.7953, 0.8242], ["O", 0.0595, 0.1488, 0.4172], ["Zr", 0.8431, 0.3838, 0.0948], ["O", 0.9188, 0.9003, 0.4773], ["N", 0.184, 0.7993, 0.4594], ["O", 0.4608, 0.329, 0.2476], ["Zr", 0.1949, 0.4285, 0.7006]]}, "run_times": ["r²SCAN and HSE06 on the channel's crystal in our DFT code (8 atoms): 8 s on 16 vCPUs (Intel Xeon).", "melt, quench and vibrations of the glass with PET-MAD, 6 runs (110 atoms): 2,442 to 2,514 s each on 4 vCPUs (AMD EPYC).", "r²SCAN relaxation of the glass in our DFT code, 6 runs (110 atoms): 165 to 437 s each on 16 vCPUs (AMD EPYC).", "levels of the glass in our DFT code, once with HSE06 and twice with dielectric-dependent PBE0, 6 runs (110 atoms): 210 to 384 s each on 16 vCPUs (AMD EPYC, Intel Xeon).", "melt and quench of the insulator on the channel with PET-MAD, 10 runs (281 atoms): 1,113 to 1,869 s each on 16 vCPUs (AMD EPYC).", "r²SCAN relaxation of the stack in our DFT code, 10 runs (377 atoms): 162 to 458 s each on 16 vCPUs (Intel Xeon)."]}